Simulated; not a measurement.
{"formula": "C2H7O8P2Yb", "space_group": "P-1", "property": "band gap and magnetic moments under pressure", "method": {"name": "r²SCAN+rVV10, from cells of slightly less and more volume with the shape and atoms relaxed, at 0 K", "program": "dft", "known_error": "In our tests of r²SCAN on nine mostly stiff crystals without moments, the gap's dE/d ln V was on average 1.0 eV from the measured one and its dE/dP 7 meV per GPa, though a soft crystal's error per GPa can be many times that, and those tests say nothing of a magnet's slopes."}, "notes": ["Its molecules, chains or layers are only weakly bound to one another, so the modulus, and any slope per GPa, is rough.", "The slopes leave out spin–orbit coupling, which can change them.", "The remaining notes are on the crystal's structure and ground state.", "r²SCAN binds trivalent Yb too weakly, by about 0.6 eV for each Yb atom beyond its usual error, and divalent YbCl₂ by 0.4, in our tests against measurement. It also puts Yb's filled 4f levels too high, which narrows the gap of a compound of divalent Yb or closes it.", "Beside the open 4f shell of trivalent Ce, Eu or Yb, the gap in r²SCAN+rVV10 usually opens at the 4f levels, and was 4 to 8 times too narrow in our tests on five oxides.", "r²SCAN+rVV10 can choose the wrong magnetic order, or give one to a crystal that really has none."], "caution": "Some of these results are doubtful; see the notes after them.", "values": {"gap_slope_with_pressure_meV_per_GPa": 13.3, "gap_slope_with_log_volume_eV": -0.39, "least_direct_gap_slope_with_log_volume_eV": -0.4, "log_moment_slope_with_log_volume": 0.01, "hydrostatic_bulk_modulus_GPa": 29.0}, "structure": {"cell": {"a": 5.451, "b": 6.914, "c": 11.367, "alpha": 72.32, "beta": 82.56, "gamma": 77.57}, "sites": [["Yb", "2i", 0.134, 0.2493, 0.0954], ["H", "2i", -0.0541, 0.7541, 0.5501], ["H", "2i", 0.0883, 0.6842, 0.3657], ["H", "2i", 0.1699, 0.0267, 0.5341], ["H", "2i", 0.4552, 0.8402, 0.3092], ["H", "2i", 0.2801, 0.2914, 0.7615], ["H", "2i", 0.4229, 0.2115, 0.4774], ["H", "2i", 0.3771, 0.4019, 0.6052], ["C", "2i", 0.3831, 0.5764, 0.2652], ["C", "2i", 0.5566, 0.6882, 0.3043], ["P", "2i", 0.2887, 0.7207, 0.108], ["P", "2i", 0.4634, 0.6917, 0.7177], ["O", "2i", 0.1618, 0.5541, 0.3472], ["O", "2i", 0.1377, 0.9271, 0.1202], ["O", "2i", 0.1213, 0.1724, 0.5297], ["O", "2i", 0.1175, 0.6027, 0.0674], ["O", "2i", 0.209, 0.7104, 0.7851], ["O", "2i", 0.3491, 0.1986, 0.2543], ["O", "2i", 0.474, 0.2612, 0.9766], ["O", "2i", 0.4153, 0.7802, 0.5741]], "relaxed_in": "r²SCAN+rVV10", "starting_structure": "a measured one from the Crystallography Open Database"}, "ground_state": {"method": "r²SCAN+rVV10", "program": "dft", "energy_above_hull_meV_per_atom": 128, "band_gap_eV": 0.71, "band_gap_with_spin_orbit_eV": 0.71, "magnetic_order": "ferromagnetic", "kind_of_order_is_decided_in_this_method": false}, "notes_on_the_results": {"notes": ["With 2% less and more volume (steps of 0.02 in ln V), and the shape and atoms relaxed, in the same magnetic order, the pressure changes by +0.61 and −0.55 GPa, which is a bulk modulus of 29.0 GPa. Each 1% of volume changes a by 0.11%, b by 0.12% and c by 0.65%, and the angles too.", "The r²SCAN+rVV10 gap changes by +10 meV when squeezed and by −6 meV when stretched, so dE/d ln V is −0.39 eV and dE/dP is 13.3 meV per GPa.", "The gap stays direct, so the least direct gap has nearly the same slope.", "The integral of the spin density's size, which is 0.05 μB per atom, changes by −0.01% when squeezed and by +0.02% when stretched, so d ln m/d ln V is 0.01. The net moment doesn't change.", "A slope of under 1 eV in the volume is within the method's error, so even its sign is unsure.", "The remaining notes are on the crystal's structure and ground state.", "The crystal's relaxation moved far from the starting structure.", "The magnetic order is undecided, since the lowest states are too close to rank with confidence.", "The gap depends on the order: in r²SCAN+rVV10 and on the same k-points, another state, with opposed spins and no net moment, has a gap that is 0.06 eV wider."]}, "run_times": {"this_property": ["r²SCAN+rVV10 relaxation in a fixed cell, 11 runs (40 atoms, 120 k-points, spin-polarised): from 2.8 min (1 step) to 27 min (10 steps) on 16 vCPUs, summing to 1.9 h.", "r²SCAN+rVV10 single point with band energies, 3 runs (40 atoms, 120 k-points, spin-polarised): from 36 s (bands at 42 k-points) to 56 s (bands at 57 k-points) on 16 vCPUs (AMD EPYC), summing to 2.2 min.", "Together these used 31 vCPU-hours."]}}